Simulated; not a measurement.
{"title": "H₂O breaking the Si–N back bond (to *N) of (*N)₂(*NH)Si(NH₂), on β-Si₃N₄(0001) with 6.0 NH₂ and 6.0 NH per nm²", "sort": "cleavage of a back bond", "process": "chemical etching, by neutral molecules or atoms in a vacuum, with no ions, light or solvent", "equation": "(*N)₂(*NH)Si(NH₂) + H₂O(g) → (*N)(*NH)Si(NH₂)(OH) + *NH", "notation": "A star marks an atom that is bound to the rest of the solid, a dot a dangling bond, and (g) one molecule or atom in the gas.", "surface": "β-Si₃N₄(0001) with 6.0 NH₂ and 6.0 NH per nm².", "molecules": ["H₂O, water"], "series": [{"series": "A molecule breaks one of a surface atom's bonds (the proton's relay: none; the surface: β-Si₃N₄(0001) with 6.0 NH₂ and 6.0 NH per nm²; the site: 1; the bond: to *N (a back bond); the atom's end groups: (NH₂); the atom's bonds to the solid: 3)", "what_changes": "the etchant", "here": "H₂O"}, {"series": "A molecule breaks one of a surface atom's bonds (the etchant: H₂O; the proton's relay: none; the surface: β-Si₃N₄(0001) with 6.0 NH₂ and 6.0 NH per nm²; the site: 1; the atom's end groups: (NH₂); the atom's bonds to the solid: 3; the kind of bond: one to the solid)", "what_changes": "the bond", "here": "to *N (a back bond)"}, {"series": "A molecule breaks one of a surface atom's bonds (the etchant: H₂O; the proton's relay: none; the surface: β-Si₃N₄(0001) with 6.0 NH₂ and 6.0 NH per nm²; the site: 1; the bond: to *N (a back bond); the atom's bonds to the solid: 3)", "what_changes": "the atom's end groups", "here": "(NH₂)"}, {"series": "A molecule breaks one of a surface atom's bonds (the etchant: H₂O; the proton's relay: none; the atom's end groups: (NH₂); the atom's bonds to the solid: 3; the kind of bond: one to the solid)", "what_changes": "the surface and its site, and where an atom has unlike bonds the one that breaks", "here": "β-Si₃N₄(0001) with 6.0 NH₂ and 6.0 NH per nm²; site 1; (*N)₂(*NH)Si(NH₂); bond to *N (a back bond)"}], "method": {"slab": "The slab was cut from the bulk crystal, with five atomic planes. Its lowest layers are held at the bulk's places, and their cut bonds are capped with H. Its top was annealed with the learned potential PET-MAD-S 1.6, and r²SCAN+rVV10 then chose among several forms. For this record DFT relaxed all but the 60 held atoms of the slab's 159 (Si₄₅N₆₉H₄₅), in a periodic cell of 13.16 by 13.16 Å at 120° (1.50 nm²) that is 25 Å high.", "dft": "Plane-wave PAW DFT, with a cutoff of 540 eV (around which the plane waves fade out), the Γ point alone, Gaussian smearing of 0.01 eV and a dipole correction. Each gas is one molecule in a box, at the same cutoff. Structures were converged on r²SCAN+rVV10's own forces, to 0.03 eV/Å unless a doubt says otherwise, by our optimiser, in which a learned potential only chooses the next point. Each energy is then a single point with a search for lower electronic states, magnetic ones included. The values in HSE06-D3(BJ), rev-vdW-DF2, RPBE and ωB97M-V are such single points on r²SCAN+rVV10's structures, and not those methods' own minima or saddles. RPBE has no dispersion term, so can put a state that dispersion binds, as it does a large adsorbed molecule, far too high.", "search": "Paths were searched with the potential PET-MAD (PET-MAD-S 1.6, learned from r²SCAN without spin), with D3(BJ) added. From 2 choices of reacting atoms it relaxed 157 poses with the bonds half made, tried to climb from 9 of them to saddles, and drove the bonds from 16 other starts, and found 22 paths, repeats included. 6 of the lowest paths were then tried in DFT. The record gives one that runs downhill from the gas if there is one, and otherwise the lowest, preferring those without side reactions. Each saddle has a negative curvature in DFT, and was followed down on both sides. A lower path, or another reaction altogether, may exist. Any barrier between the gas and the path's start wasn't searched for in DFT. Beside those counts, a second search from 26 new starts, with another learned potential, offered DFT two further paths. The lowest product was also sought by a second search, from new starts. DFT also relaxed an adsorbed form that an earlier search had met on this surface, for this step or another. That gave the adsorbed complex.", "clusters": "A value “on a cluster” is the slab's in ωB97M-V, plus the named method's less ωB97M-V's on H14N4OSi3, which is cut from each structure around the reacting atoms, with H on its 9 cut bonds. A gas is its own cluster. Those runs are the DFT code's, all-electron and scalar-relativistic, with the functionals in x2c-TZVPPall with added diffuse functions, and with no counterpoise correction. CCSD(T) is on restricted Hartree–Fock orbitals, with a frozen core and frozen natural orbitals, in x2c-TZVPPall, and MP2 adds the step to x2c-QZVPPall with diffuse functions, without extrapolating. Whatever the cluster leaves out, such as most of a molecule's binding by dispersion, stays the hybrid's. As a test of the cut, the change from r²SCAN+rVV10 to ωB97M-V in the barrier differs by 0.10 eV between cluster and slab, or 4% of that value. The lowest product has a cluster of its own, around its reacting atoms and any other changed bonds, which is cut from the surface before the step too. No test of that cut is given.", "zero_point_terms": "They are harmonic, from the vibrations of 13 atoms at and around the reacting bonds, with all the others held.", "warnings": "The optimiser's points go through the program's interface for dynamics, which can warn of a trajectory's energy whenever the search jumps to an unrelated structure. A real change of electronic state at a given structure shows against its single point, and is then listed as a doubt."}, "known_errors": ["Where 17 saddles from the same search were set against experiments, mostly for small molecules on silicon and metals, r²SCAN+rVV10's energy from the gas was off by 0.38 eV on average (70% of their mean size), and too low in 16. Against seven measured activation energies of eliminations from silanes, halodisilanes and germanes in the gas, r²SCAN+rVV10 with zero-point terms was off by 0.18 eV on average (8%), and missed our mark on the changes between like reactions (0.28 eV off, or about 100% of their mean size). On those molecules ωB97M-V (7%) and CCSD(T) (5%) met our marks. The highest step of one atom's removal didn't predict the measured activation energies of eight whole etches of Si and SiO₂, and missed our mark. Three of those, all by halogens or their atoms, had a stage for which no path to a stable product was found, and the other five were off by 0.8 eV on average (about 80%).", "In a random 44 steps with a whole barrier, a harder search from another seed moved that by a mean 0.04 eV (3%), and lowered no highest saddle by over 0.05 eV, but in two it found only a barrier 0.3 or 0.5 eV (5 or 48%) higher. Of eight with a partial or stray path, it lowered one by 1.05 eV (75% of those barriers' mean). Of 11 with no barrier, it gave a saddle in one. ", "Energies are electronic ones, extrapolated to no smearing, with no zero-point, thermal or entropy terms and no spin–orbit coupling. They hold for this slab and coverage, and the slab's size wasn't varied for this case."], "doubts": ["The crystal's own narrow channels run straight through the slab, to its held back.", "Some of these results are doubtful; see the notes after them."], "reacting_bonds": {"mechanism_searched": "The reacting Si atom gains OH, and the N atom from which it parts gains H.", "site_and_mechanism": "directly", "bonds_to_form": ["Si85–O160", "N94–H161"], "bonds_to_break": ["O160–H161", "Si85–N94"]}, "outcome": "Two saddles were found on the path.", "values": [{"quantity": "barrier", "definition": "The energy of saddle 2 less that of the adsorbed complex. It's the path's largest rise from a minimum to a later saddle. The path itself starts 0.21 eV above the latter, and no barrier between those two was calculated.", "eV": {"r²SCAN+rVV10": 2.29, "CCSD(T) on a cluster": 2.46, "HSE06-D3(BJ)": 2.35, "rev-vdW-DF2": 2.16, "RPBE": 2.34, "ωB97M-V": 2.41}, "agreement": "The slab's 4 methods with dispersion span 0.25 eV, or 11% of r²SCAN+rVV10's value.", "zero_point_term_to_add_eV": {"r²SCAN+rVV10": 0.01}}, {"quantity": "saddle's energy from the gas", "definition": "The energy of saddle 2 less that of the reactants apart. It's negative where the saddle lies below the gas's level.", "eV": {"r²SCAN+rVV10": 1.72, "CCSD(T) on a cluster": 1.96, "HSE06-D3(BJ)": 1.85, "rev-vdW-DF2": 1.69, "RPBE": 2.25, "ωB97M-V": 1.91}, "agreement": "The slab's 4 methods with dispersion agree on the sign, and span 0.22 eV, or 13% of r²SCAN+rVV10's value. RPBE, without dispersion, has the same sign as r²SCAN+rVV10.", "zero_point_term_to_add_eV": {"r²SCAN+rVV10": 0.13}}, {"quantity": "reverse barrier", "definition": "The energy of saddle 2 less that of the path's end. It's the largest such rise on the way back from the path's end.", "eV": {"r²SCAN+rVV10": 0.82, "CCSD(T) on a cluster": 0.95, "HSE06-D3(BJ)": 0.84, "rev-vdW-DF2": 0.62, "RPBE": 0.43, "ωB97M-V": 0.94}, "agreement": "The slab's 4 methods with dispersion span 0.32 eV, or 39% of r²SCAN+rVV10's value.", "zero_point_term_to_add_eV": {"r²SCAN+rVV10": -0.01}}, {"quantity": "adsorption energy", "definition": "The energy of the adsorbed complex less that of the reactants apart. It's negative where the gas binds, before it reacts. Only places near the reacting sites were searched.", "eV": {"r²SCAN+rVV10": -0.57, "CCSD(T) on a cluster": -0.5, "HSE06-D3(BJ)": -0.5, "rev-vdW-DF2": -0.47, "RPBE": -0.08, "ωB97M-V": -0.5}, "agreement": "The slab's 4 methods with dispersion agree on the sign, and span 0.10 eV, or 18% of r²SCAN+rVV10's value. RPBE, without dispersion, has the same sign as r²SCAN+rVV10.", "zero_point_term_to_add_eV": {"r²SCAN+rVV10": 0.12}}, {"quantity": "reaction energy", "definition": "The energy of the path's end less that of the reactants apart. It's negative where the step releases energy. The product is the minimum in which this path ends, and may not be the lowest.", "eV": {"r²SCAN+rVV10": 0.9, "CCSD(T) on a cluster": 1.01, "HSE06-D3(BJ)": 1.01, "rev-vdW-DF2": 1.07, "RPBE": 1.82, "ωB97M-V": 0.96}, "agreement": "The slab's 4 methods with dispersion agree on the sign, and span 0.17 eV, or 19% of r²SCAN+rVV10's value. RPBE, without dispersion, has the same sign as r²SCAN+rVV10.", "zero_point_term_to_add_eV": {"r²SCAN+rVV10": 0.14}}, {"quantity": "reaction energy to the lowest product found", "definition": "The same equation's energy, to the lowest product of a separate search over sites and conformers, which a learned potential proposed and DFT relaxed. No path to that product was calculated. This case's series take this value. Its route or site: directly. In it N79 is bonded to H161, Si43 and Si67; Si85 is bonded to O160, N99, N133 and N94; O160 is bonded to H162 and Si85; H161 is bonded to N79.", "eV": {"r²SCAN+rVV10": -0.06, "CCSD(T) on a cluster": 0.09, "HSE06-D3(BJ)": 0.12, "rev-vdW-DF2": 0.04, "RPBE": 0.41, "ωB97M-V": 0.05}, "agreement": "The slab's 4 methods with dispersion disagree on the sign, and span 0.18 eV. RPBE, without dispersion, has the opposite sign to r²SCAN+rVV10. CCSD(T) on a cluster has the opposite sign to r²SCAN+rVV10."}], "rate_constants": {"about": "log₁₀ of rates in s⁻¹ over one saddle at one site, by harmonic transition-state theory. Each takes its method's energies, and r²SCAN+rVV10's quantum vibrations of the atoms that the zero-point terms cover, with those under 50 cm⁻¹ raised to that. The spread is that of the methods with dispersion. It isn't the whole error, since tunnelling, other paths, anharmonic motion and the other atoms' entropy are left out. None is given where a barrier is too low for the theory, or from a molecule that the method binds by under 3kT. They haven't been checked against measurements, and aren't rates of growth or etching.", "tables": [{"of": "From the gas over saddle 2. It's for a free site and an ideal gas at 1 Torr, and holds while adsorbed molecules mostly desorb again. None is given where they would mostly fill the site.", "rates": [{"celsius": 25, "log10_per_second": {"r²SCAN+rVV10": -29.4, "CCSD(T) on a cluster": -33.4, "HSE06-D3(BJ)": -31.5, "rev-vdW-DF2": -28.9, "RPBE": -38.4, "ωB97M-V": -32.5}, "spread_in_decades": 4.5}, {"celsius": 250, "log10_per_second": {"r²SCAN+rVV10": -16.3, "CCSD(T) on a cluster": -18.6, "HSE06-D3(BJ)": -17.5, "rev-vdW-DF2": -16.1, "RPBE": -21.4, "ωB97M-V": -18.1}, "spread_in_decades": 2.5}, {"celsius": 600, "log10_per_second": {"r²SCAN+rVV10": -9.3, "CCSD(T) on a cluster": -10.6, "HSE06-D3(BJ)": -10.0, "rev-vdW-DF2": -9.1, "RPBE": -12.3, "ωB97M-V": -10.3}, "spread_in_decades": 1.5}]}, {"of": "From the adsorbed complex over saddle 2. The molecule can desorb instead, so this doesn't rank gases by how readily they react.", "rates": [{"celsius": 25, "log10_per_second": {"r²SCAN+rVV10": -26.8, "CCSD(T) on a cluster": -29.7, "HSE06-D3(BJ)": -27.9, "rev-vdW-DF2": -24.7, "RPBE": null, "ωB97M-V": -28.9}, "spread_in_decades": 5.0}, {"celsius": 250, "log10_per_second": {"r²SCAN+rVV10": -10.2, "CCSD(T) on a cluster": -11.8, "HSE06-D3(BJ)": -10.8, "rev-vdW-DF2": -9.0, "RPBE": null, "ωB97M-V": -11.4}, "spread_in_decades": 2.8}, {"celsius": 600, "log10_per_second": {"r²SCAN+rVV10": -1.4, "CCSD(T) on a cluster": -2.3, "HSE06-D3(BJ)": -1.7, "rev-vdW-DF2": -0.7, "RPBE": null, "ωB97M-V": -2.1}, "spread_in_decades": 1.6}]}, {"of": "Backwards from the path's end over saddle 2.", "rates": [{"celsius": 25, "log10_per_second": {"r²SCAN+rVV10": -1.4, "CCSD(T) on a cluster": -3.5, "HSE06-D3(BJ)": -1.6, "rev-vdW-DF2": 2.1, "RPBE": 5.3, "ωB97M-V": -3.4}, "spread_in_decades": 5.6}, {"celsius": 250, "log10_per_second": {"r²SCAN+rVV10": 4.5, "CCSD(T) on a cluster": 3.3, "HSE06-D3(BJ)": 4.4, "rev-vdW-DF2": 6.5, "RPBE": 8.3, "ωB97M-V": 3.4}, "spread_in_decades": 3.2}, {"celsius": 600, "log10_per_second": {"r²SCAN+rVV10": 7.7, "CCSD(T) on a cluster": 7.0, "HSE06-D3(BJ)": 7.6, "rev-vdW-DF2": 8.9, "RPBE": 10.0, "ωB97M-V": 7.0}, "spread_in_decades": 1.9}]}]}, "notes": ["The first search's path had its top at +1.72 eV from the reactants apart in r²SCAN+rVV10, and a saddle at which none of the step's bonds was clearly changing. So the search was repeated from another seed. That gave a path whose saddles and end reach +1.72 eV, and whose end, which may be no minimum or may have reacted further, lies at +0.90 eV. It was less sound or not clearly better, so this record gives the first. The first's end lies at +0.90 eV."], "states": {"about": "All of these are r²SCAN+rVV10's, unless a key names another method. An atom's number is its place in the cell, and a bonded neighbour is any atom within about 1.3 times the sum of the covalent radii, which at a saddle can be a mere contact. Energies count from the surface before the step, with any arriving gas far away. An imaginary wavenumber is from DFT's curvature along a direction that the optimiser's model gave, so its size is a lower limit. Stiff vibrations are the harmonic ones above 1300 cm⁻¹, of the atoms around the reacting bonds alone. A slab's gap and edges are those of the whole thin slab at its k-points, surface states and underside included, so they aren't the material's own. Where a molecule has no bound empty level, its LUMO is a state of its box. The dipole is the whole cell's, and is positive where its positive end is on top.", "in_order": [{"state": "the surface before the step", "is": "a minimum", "lengths_Å": {"Si85–N94": 1.73}, "stiff_vibrations_per_cm": [1536, 3417, 3525, 3624], "bonded_neighbours_Å": {"Si85": "N99 1.71, N94 1.73, N133 1.73, N79 1.73", "N94": "Si88 1.73, Si91 1.73, Si85 1.73"}, "bader_charges_e": {"Si85": 3.22, "N94": -2.41}, "gap_eV": {"r²SCAN+rVV10": 3.73, "HSE06-D3(BJ)": 4.21}, "band_edges_from_the_vacuum_eV": {"r²SCAN+rVV10": {"highest_filled": -4.25, "lowest_empty": -0.52}, "HSE06-D3(BJ)": {"highest_filled": -4.84, "lowest_empty": -0.63}}, "dipole_e_Å": 0.76}, {"state": "the arriving gas", "is": "a molecule of H₂O", "lengths_Å": {"O160–H161": 0.96}, "stiff_vibrations_per_cm": [1642, 3811, 3913], "bonded_neighbours_Å": {"O160": "H161 0.96, H162 0.96", "H161": "O160 0.96"}, "bader_charges_e": {"O160": -1.13, "H161": 0.57}, "homo_lumo_gap_eV": {"r²SCAN+rVV10": 7.22, "HSE06-D3(BJ)": 7.97}}, {"state": "the adsorbed complex", "is": "a minimum off the path, the lowest that was found with the gas whole, which may lie at another site", "energy_eV": -0.57, "lengths_Å": {"O160–H161": 0.98, "H161–N133": 1.89, "H162–N152": 1.94}, "stiff_vibrations_per_cm": [1543, 1697, 3404, 3409, 3451, 3473, 3562], "bonded_neighbours_Å": {"N133": "H136 1.01, H139 1.02, Si85 1.75", "N152": "H155 1.01, H158 1.01, Si92 1.75", "O160": "H162 0.98, H161 0.98", "H161": "O160 0.98", "H162": "O160 0.98"}, "bader_charges_e": {"N133": -1.53, "N152": -1.53, "O160": -1.25, "H161": 0.59, "H162": 0.59, "sum over the atoms from the gas": -0.07}, "gap_eV": {"r²SCAN+rVV10": 3.91, "HSE06-D3(BJ)": 4.42}, "dipole_e_Å": 0.45}, {"state": "the path's start", "is": "a minimum", "energy_eV": -0.35, "lengths_Å": {"Si85–O160": 3.66, "N94–H161": 2.03, "O160–H161": 0.98, "Si85–N94": 1.75}}, {"state": "saddle 1", "is": "a saddle", "energy_eV": 1.45, "lengths_Å": {"Si85–O160": 2.12, "N94–H161": 1.04, "O160–H161": 1.88, "Si85–N94": 1.86}, "angles_deg": {"H161–O160–Si85": 65, "N94–Si85–O160": 78, "O160–H161–N94": 117, "Si85–N94–H161": 92}, "imaginary_wavenumber_per_cm": 105, "stiff_vibrations_per_cm": [1542, 3178, 3500, 3523, 3630, 3846], "bonded_neighbours_Å": {"Si85": "N99 1.70, N133 1.74, N79 1.86, N94 1.86, O160 2.12", "N94": "H161 1.04, Si88 1.82, Si91 1.84, Si85 1.86", "O160": "H162 0.96, Si85 2.12", "H161": "N94 1.04"}, "bader_charges_e": {"Si85": 3.19, "N94": -2.07, "O160": -1.32, "H161": 0.44, "sum over the atoms from the gas": -0.37}, "gap_eV": {"r²SCAN+rVV10": 3.91, "HSE06-D3(BJ)": 4.42}, "dipole_e_Å": 0.52}, {"state": "intermediate 1", "is": "a minimum", "energy_eV": 1.45, "lengths_Å": {"Si85–O160": 2.0, "N94–H161": 1.03, "O160–H161": 1.92, "Si85–N94": 1.86}}, {"state": "saddle 2", "is": "a saddle", "energy_eV": 1.72, "lengths_Å": {"Si85–O160": 1.77, "N94–H161": 1.03, "O160–H161": 2.98, "Si85–N94": 1.95}, "angles_deg": {"H161–O160–Si85": 52, "N94–Si85–O160": 115, "O160–H161–N94": 89, "Si85–N94–H161": 100}, "imaginary_wavenumber_per_cm": 76, "stiff_vibrations_per_cm": [1572, 3372, 3455, 3531, 3583, 3839], "bonded_neighbours_Å": {"Si85": "N99 1.76, N79 1.81, N133 1.88, N94 1.95, O160 1.77", "N94": "H161 1.03, Si91 1.84, Si88 1.86, Si85 1.95", "O160": "H162 0.96, Si85 1.77", "H161": "N94 1.03"}, "bader_charges_e": {"Si85": 3.21, "N94": -1.97, "O160": -1.39, "H161": 0.37, "sum over the atoms from the gas": -0.48}, "gap_eV": {"r²SCAN+rVV10": 3.69, "HSE06-D3(BJ)": 4.2}, "dipole_e_Å": 0.71}, {"state": "the path's end", "is": "a minimum", "energy_eV": 0.9, "lengths_Å": {"Si85–O160": 1.64, "N94–H161": 1.02, "O160–H161": 3.77, "Si85–N94": 3.03}, "stiff_vibrations_per_cm": [1567, 3378, 3494, 3532, 3580, 3625], "bonded_neighbours_Å": {"Si85": "O160 1.64, N99 1.70, N133 1.73, N79 1.74", "N94": "H161 1.02, Si91 1.70, Si88 1.70", "O160": "H162 0.97, Si85 1.64", "H161": "N94 1.02"}, "bader_charges_e": {"Si85": 3.25, "N94": -2.05, "O160": -1.48, "H161": 0.43, "sum over the atoms from the gas": -0.45}, "gap_eV": {"r²SCAN+rVV10": 3.68, "HSE06-D3(BJ)": 4.19}, "dipole_e_Å": 0.72}]}, "structures": {"about": "Positions in Å of the reacting groups and the atoms that hold them, with the vacuum along +z. The minima and saddles are r²SCAN+rVV10's. The slab is periodic in its plane, so two bonded atoms may be printed a cell apart.", "the path's start": "N79 1.95 1.38 11.56; Si85 1.53 2.20 13.04; Si88 3.91 4.02 13.03; Si91 1.13 5.16 13.03; N94 2.19 3.80 13.25; N99 -0.16 2.43 12.93; N133 2.08 1.34 14.42; O160 2.19 3.81 16.25; H161 2.24 3.90 15.28; H162 2.42 4.69 16.58", "saddle 1": "N79 1.92 1.39 11.66; Si85 1.44 2.12 13.29; Si88 3.98 4.04 13.01; Si91 1.09 5.26 13.04; N94 2.20 3.82 13.35; N99 -0.20 2.38 12.93; N133 2.47 1.16 14.32; O160 0.79 2.82 15.18; H161 2.15 3.85 14.38; H162 0.65 2.13 15.83", "saddle 2": "N79 1.90 1.34 11.66; Si85 1.44 1.94 13.31; Si88 4.00 4.03 13.01; Si91 1.09 5.13 13.02; N94 2.21 3.72 13.40; N99 -0.12 2.61 12.83; N133 2.92 1.30 14.28; O160 0.52 1.44 14.74; H161 2.22 3.87 14.42; H162 1.04 0.92 15.35", "the path's end": "N79 1.83 1.22 11.58; Si85 1.05 1.36 13.12; Si88 4.01 4.06 13.08; Si91 1.15 5.24 13.06; N94 2.34 4.08 13.42; N99 -0.09 2.59 12.85; N133 2.11 1.54 14.48; O160 0.01 0.23 13.70; H161 2.08 3.36 14.08; H162 0.35 -0.57 14.14"}, "notes_on_the_results": {"doubts": ["At saddle 2 none of the step's own bonds is clearly forming or breaking: each is either well beyond a bond's length or little changed by the unstable mode, in which H162 moves most. So it's either a very loose saddle or that of another motion on the way, such as a group's turning. Values that rest on it are this path's, and a better path may lie lower."]}, "run_times": ["search for the lowest product with the learned potential PET-MAD and D3(BJ) (162 atoms): 797 s on 16 vCPUs (AMD EPYC).", "search for the step's paths with the learned potential PET-MAD and D3(BJ), 2 runs (162 atoms): 4,834 to 6,043 s each on 16 vCPUs (Intel Xeon).", "starts for a second search with the learned potential PET-MAD and D3(BJ), 2 runs (162 atoms): 321 to 570 s each on 8 vCPUs (AMD EPYC, Intel Xeon).", "searches for saddles and their ends with a learned potential, and not DFT, 2 runs (162 atoms): 60 to 121 s each on one shared H100.", "single points on a second search's paths with the learned potential PET-MAD and D3(BJ), 2 runs (162 atoms): 175 to 204 s each on 4 vCPUs (AMD EPYC, Intel Xeon).", "r²SCAN+rVV10 relaxation, with the learned potential PET-MAD choosing the steps, 14 runs (159 to 162 atoms): 31 to 164 s each on 16 vCPUs (AMD EPYC, AMD EPYC 9755, Intel Xeon, Intel Xeon Platinum 8488C).", "r²SCAN+rVV10 single point, with a search for lower electronic states, 24 runs (159 to 162 atoms): 46 to 179 s each on 16 vCPUs (AMD EPYC, AMD EPYC 9755, Intel Xeon, Intel Xeon 6975P-C).", "r²SCAN+rVV10 relaxation of a molecule in the DFT code, with the learned potential PET-MAD choosing the steps (3 atoms): 9 s on 8 vCPUs (AMD EPYC).", "r²SCAN+rVV10 single point of a molecule in the DFT code, with a search for lower electronic states (3 atoms): 13 s on 8 vCPUs (AMD EPYC).", "r²SCAN+rVV10 search for saddles and their ends in the DFT code, with the learned potential PET-MAD choosing the steps, 2 runs (162 atoms): 1,196 to 1,924 s each on 16 vCPUs (AMD EPYC, Intel Xeon).", "first guesses at the step's saddles with the learned potential PET-MAD and D3(BJ) (162 atoms): 467 s on 16 vCPUs (AMD EPYC).", "relaxations with a learned potential, and not DFT (162 atoms): 57 s on one shared H100.", "checks of the proposed structures with the learned potential PET-MAD and D3(BJ) (162 atoms): 27 s on 8 vCPUs (AMD EPYC).", "rev-vdW-DF2 single point, with a search for lower electronic states, 2 runs (159 to 162 atoms): 33 to 63 s each on 16 vCPUs (AMD EPYC, Intel Xeon).", "RPBE single point, with a search for lower electronic states, 2 runs (159 to 162 atoms): 20 to 30 s each on 16 vCPUs (AMD EPYC).", "HSE06-D3(BJ) single point, with a search for lower electronic states (162 atoms): 213 s on 16 vCPUs (AMD EPYC).", "ωB97M-V single point, with a search for lower electronic states (162 atoms): 1,253 s on 16 vCPUs (AMD EPYC 9755).", "rev-vdW-DF2 single point of a molecule in the DFT code, with a search for lower electronic states (3 atoms): 9 s on 8 vCPUs (AMD EPYC).", "RPBE single point of a molecule in the DFT code, with a search for lower electronic states (3 atoms): 6 s on 8 vCPUs (AMD EPYC).", "HSE06-D3(BJ) single point of a molecule in the DFT code, with a search for lower electronic states (3 atoms): 11 s on 8 vCPUs (AMD EPYC).", "ωB97M-V single point of a molecule in the DFT code, with a search for lower electronic states (3 atoms): 30 s on 8 vCPUs (AMD EPYC).", "HSE06-D3(BJ) single point, with a search for lower electronic states (159 atoms): 17 s on one H200.", "ωB97M-V single point, with a search for lower electronic states (159 atoms): 26 s on one H200.", "rev-vdW-DF2 single points on 4 structures in the DFT code, with a search for lower electronic states, 2 runs (162 atoms): 372 to 406 s each on 16 vCPUs (AMD EPYC 9755).", "RPBE single points on 4 structures in the DFT code, with a search for lower electronic states, 2 runs (162 atoms): 199 to 532 s each on 16 vCPUs (AMD EPYC 9755).", "HSE06-D3(BJ) single points on 4 structures in the DFT code, with a search for lower electronic states, 2 runs (162 atoms): 55 to 96 s each on one H100.", "ωB97M-V single points on 4 structures in the DFT code, with a search for lower electronic states, 2 runs (162 atoms): 102 to 152 s each on one H100.", "r²SCAN+rVV10 force constants by finite differences in the DFT code, 8 runs (159 to 162 atoms): 372 to 3,058 s each on 16 vCPUs (AMD EPYC, AMD EPYC 9755, Intel Xeon).", "r²SCAN+rVV10 force constants by finite differences in the DFT code (3 atoms): 32 s on 8 vCPUs (AMD EPYC).", "single points of a molecule or a capped cluster in HSE06-D3(BJ), ωB97M-V, r²SCAN+rVV10, in a triple-zeta basis, in the DFT code, 8 runs (3 to 22 atoms): 2 to 35 s each on 8 vCPUs (AMD EPYC, AMD EPYC 9755).", "CCSD(T) of a molecule or a capped cluster in a triple-zeta basis, with MP2 in a quadruple-zeta one, in the DFT code, 7 runs (19 to 22 atoms): 93 to 249 s each on 16 vCPUs (AMD EPYC, AMD EPYC 9755, Intel Xeon, Intel Xeon 6975P-C).", "CCSD(T) of a molecule or a capped cluster in a triple-zeta basis, with MP2 in a quadruple-zeta one, in the DFT code (3 atoms): 3 s on 8 vCPUs (AMD EPYC)."]}